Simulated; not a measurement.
{"material": "amorphous B₀.₆Al₀.₄O₁.₅ on SiGe", "family": "amorphous insulators on silicon, germanium and other cubic channels", "design": {"channel": "SiGe", "host": "B", "guest": "Al", "share": 0.4, "nitrogen": 0}, "what": "band alignment of amorphous B₀.₆Al₀.₄O₁.₅ and SiGe(001), as the mean of 10 stacks", "method": "A stack is periodic, with two abrupt interfaces on SiGe(001), and has no native oxide, interlayer, hydrogen or fixed charge. The insulator has just enough extra anions to take the electrons of the faces' cut bonds. The channel is an unstrained, ordered cell of eight atoms, and not a random alloy. The insulator was melted and quenched between the faces by the learned potential PET-MAD, with every mass set to 25 u, under restraints that keep the channel whole, its back bonds free of anions, the anions apart and the film unpolarised. Then r²SCAN relaxed it for up to about eight steps at one k-point, with the channel's inner planes held, and lined up the two sides by the potentials at their atoms. The insulator's edges are medians over 6 cells of the glass alone, which PET-MAD quenched and r²SCAN relaxed. They are from PBE0 with 1/ε∞ of exact exchange, in one snapshot of PET-MAD's zero-point and 300 K vibrations. The channel's edges are HSE06's at r²SCAN's lattice, with the valence edge raised as spin–orbit coupling raises r²SCAN's. The code is our DFT code, but for the channel's lattice and spin–orbit shift and the glass's ε∞, which are VASP's. The optical permittivity is from r²SCAN in VASP.", "check_against_measurements": {"summary": "This method failed its check, against internal photoemission from one group on 12 channels and photoemission from seven groups on silicon. Between channels, a change in the insulator's conduction edge over the channel's valence edge was 0.68 eV off (root mean square), where 0.5 was allowed and predicting no change gives 0.70. A change of insulator was 0.69 eV off for electrons, against 0.64, and 0.87 for holes, against 0.92. Without silica, both were about twice as far off as predicting no change. Against internal photoemission, the conduction edges of insulators other than silica lay 0.5 eV too low on silicon, on average, and 0.5 eV too high on germanium. Barriers for holes were 0.7 eV too high on average, and Al₂O₃'s and HfO₂'s on silicon 0.9 to 2.3 eV too high. Nine of the alloy channels weren't compared, SiGe among them. The channel's gap, which the barrier for electrons subtracts, is unchecked, as are the density, the permittivity and the bonds.", "properties": {}}, "caveats": ["The potential feels no long-range field, and it sets where the ions near the interface end up, and so the interface's dipole. Melting eight pairs again in r²SCAN moved their mean barriers by up to 0.7 eV, and the standard errors leave that out.", "A stack has a gap if r²SCAN gives it over 0.3 eV at its one k-point. The others are averaged in, and the mean is unsound if they are the majority.", "By our own rule, a cell is partly crystallised if its cations' strongest Bragg peak is over half a perfect crystal's. Glassy ones have 0.15 to 0.4 of it, and some lie between.", "The hybrid's gaps of these glasses can miss those of real films by about 2 eV either way. Silica's is 9.9 eV against a measured 8.9 (Afanas'ev and Stesmans, 2000)."], "percent_of_stacks_with_a_gap": 90.0, "channel_gap_ev": 0.881, "values": {"electron_barrier_ev": 3.58, "hole_barrier_ev": 4.359, "insulator_gap_ev": 8.82, "density_g_cm3": 2.106, "optical_permittivity": 2.21}, "standard_errors_of_sampling": {"electron_barrier_ev": 0.253, "hole_barrier_ev": 0.288, "insulator_gap_ev": 0.176, "density_g_cm3": 0.049, "optical_permittivity": 0.032}, "standard_deviation_between_stacks_ev": 0.782, "with_the_glass_edges_from": {"r2scan": {"electron_barrier_ev": 2.533, "hole_barrier_ev": 1.957}, "hse06": {"electron_barrier_ev": 2.778, "hole_barrier_ev": 2.81}, "dielectric_dependent_pbe0_at_rest": {"electron_barrier_ev": 3.765, "hole_barrier_ev": 4.6}}, "partly_crystallised_but_counted_with_the_rest": {"stacks": "0 of 10", "cells_of_the_glass": "0 of 6"}, "definitions": "The barrier for holes is the channel's valence edge less the insulator's, and that for electrons is the insulator's conduction edge less the channel's. By our own rule, the glass's valence edge passes over one filled level for every 20 anions, which in oxides usually puts it 0.2 to 0.7 eV under the highest, and with nitrogen can put it further. Its conduction edge passes over up to as many empty levels that are spread over fewer than ten atoms.", "run_times": ["r²SCAN and HSE06 on the channel's crystal in our DFT code (8 atoms): 40 s on 16 vCPUs (AMD EPYC).", "melt, quench and vibrations of the glass with PET-MAD, 6 runs (125 atoms): 2,730 to 4,845 s each on 4 vCPUs (AMD EPYC).", "r²SCAN relaxation of the glass in our DFT code, 6 runs (125 atoms): 120 to 436 s each on 16 vCPUs (AMD EPYC, Intel Xeon).", "levels of the glass in our DFT code, once with HSE06 and twice with dielectric-dependent PBE0, 6 runs (125 atoms): 251 to 324 s each on 16 vCPUs (AMD EPYC, Intel Xeon).", "melt and quench of the insulator on the channel with PET-MAD, 10 runs (254 atoms): 1,006 to 1,495 s each on 16 vCPUs (AMD EPYC).", "r²SCAN relaxation of the stack in our DFT code, 10 runs (254 atoms): 217 to 470 s each on 16 vCPUs (AMD EPYC, Intel Xeon)."]}